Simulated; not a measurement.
{"formula": "Cs2MgH4", "space_group": "Pnma", "property": "effective masses", "method": {"name": "r²SCAN without spin–orbit coupling or phonons, as the bare bands' conductivity masses, averaged over each edge's carriers at 300 K", "program": "The DFT code and BoltzTraP2 26.3.1", "known_error": "In our tests against HSE06 with spin–orbit coupling, r²SCAN's mean masses were 8% off for the electrons of 12 semiconductors and 13% off for the holes of nine, which were mostly too light."}, "notes": ["A carrier's mass is the harmonic mean over directions.", "The distance to the next band is the least at one k-point, among the states within 0.1 eV of the edge.", "Coordinates of k are in the reciprocal axes of the conventional cell.", "The remaining notes are on the crystal's structure and ground state.", "The gap in r²SCAN is typically 20 to 30% too narrow, by our tests."], "values": {"electron_mass_mₑ": 0.76, "electron_masses_by_direction_mₑ": {"along a": 0.59, "along b": 0.61, "along c": 1.6}, "electron_density_of_states_mass_mₑ": 1.4, "effective_density_of_conduction_states_at_300_K_per_cm3": 4.3e+19, "conduction_bottom_at": "near k = (0, 0.33, 0)", "distance_to_the_next_conduction_band_eV": 0.0, "hole_mass_mₑ": 2.8, "hole_masses_by_direction_mₑ": {"along a": 1.6, "along c": 3.4, "along b": 8.8}, "hole_density_of_states_mass_mₑ": 7.6, "effective_density_of_valence_states_at_300_K_per_cm3": 5.3e+20, "valence_top_at": "near k = (0, 0.19, 0.28)", "distance_to_the_next_valence_band_eV": 0.0}, "structure": {"cell": {"a": 8.62, "b": 6.563, "c": 11.546}, "sites": [["Cs", "4c", 0.0139, 0.25, 0.1944], ["Cs", "4c", 0.3417, 0.25, 0.9078], ["Mg", "4c", 0.2666, 0.25, 0.5808], ["H", "4c", 0.1929, 0.25, 0.43], ["H", "4c", 0.4804, 0.25, 0.5902], ["H", "8d", 0.1873, 0.02, 0.6509]], "relaxed_in": "r²SCAN", "starting_structure": "a measured one, of the deuterated compound, from the Crystallography Open Database"}, "ground_state": {"method": "r²SCAN", "program": "dft", "energy_above_hull_meV_per_atom": 6, "magnetic_order": "none"}, "run_times": {"this_property": ["r²SCAN single point with band energies, 6 runs (28 atoms, 18 k-points): from 9 s (bands at 24 k-points) to 39 s (bands at 320 k-points) on 16 vCPUs (AMD EPYC), summing to 2.8 min.", "r²SCAN single point with band energies (28 atoms, 18 k-points, bands at 2 k-points): 12 s on 4 vCPUs (AMD EPYC).", "BoltzTraP2, band interpolation and Boltzmann transport (28 atoms, 15 bands, 498 irreducible k-points): 13 s on 4 vCPUs (AMD EPYC).", "Together these used 46 vCPU-minutes."]}}